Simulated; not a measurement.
{"formula": "NaH2AsO4·H2O", "space_group": "P2_12_12_1", "property": "band gap", "method": {"name": "HSE06, without phonons or spin–orbit coupling, but for the values that name the coupling", "program": "dft"}, "notes": ["Coordinates of k are in the reciprocal axes of the conventional cell."], "structure": {"cell": {"a": 5.114, "b": 8.41, "c": 10.295}, "sites": [["Na", "4a", 0.0768, 0.0948, 0.0915], ["H", "4a", 0.0408, 0.5076, 0.8012], ["H", "4a", 0.0565, 0.4487, 0.0492], ["H", "4a", 0.1402, 0.8835, 0.3499], ["H", "4a", 0.179, 0.2684, 0.3922], ["As", "4a", 0.0838, 0.3051, 0.6588], ["O", "4a", 0.0721, 0.8648, 0.4373], ["O", "4a", 0.172, 0.3929, 0.5211], ["O", "4a", 0.1759, 0.4202, 0.7896], ["O", "4a", 0.1975, 0.1229, 0.6856], ["O", "4a", 0.2452, 0.1971, 0.3219]], "relaxed_in": "r²SCAN", "starting_structure": "a calculated one from the Open Quantum Materials Database"}, "values": {"band_gap_eV": 6.13, "gap_type": "indirect", "valence_top_at": "zone-boundary point k = (0.5, 0, 0.5)", "conduction_bottom_at": "Γ", "least_direct_gap_eV": 6.17, "least_direct_gap_at": "Γ", "band_gap_with_spin_orbit_eV": 6.13}, "ground_state": {"method": "r²SCAN", "program": "dft", "energy_above_hull_meV_per_atom": 0, "band_gap_eV": 4.86, "magnetic_order": "none"}, "notes_on_the_results": {"notes": ["Spin–orbit coupling doesn't change the gap in r²SCAN on this structure, and so is taken not to change HSE06's."], "on_the_method": {"known_error": "In our tests on 19 crystals other than halides to which it gave over 6 eV, HSE06 missed the measured gap, mostly an edge of absorption, by 0.65 eV on average, and was usually too narrow."}}, "run_times": {"this_property": ["HSE06 single point with band energies (44 atoms, 18 k-points, bands at 6 k-points): 30 s on 16 vCPUs (AMD EPYC).", "r²SCAN+SOC single point with band energies (44 atoms, 24 k-points, with a search for the band edges over many further k-points): 2.4 min on 16 vCPUs (AMD EPYC).", "Together these used 46 vCPU-minutes.", "Of these, the runs added for a study of the band edges with spin–orbit coupling (methods run: r²SCAN+SOC) used 38 vCPU-minutes.", "A calculation may also rest on runs that weren't added for it."]}}